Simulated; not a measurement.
{"formula": "Pb4FeSb6S14", "space_group": "P2_1/c", "property": "a calculation that gave no result", "of": "relaxed structure and ground state", "method": {"name": "optB86b-vdW", "program": "VASP 6.6.1", "in_general": "The crystal is relaxed with density functional theory in VASP, a plane-wave PAW code, using optB86b-vdW, a nonlocal van der Waals functional, with spin. DFT starts from a learned potential's guess (PET-MAD or PET-OMat) where that lies near the starting structure, and from the starting structure too where the guess goes far. A few collinear magnetic orders are tried wherever a moment survives, and the relaxation keeps the starting symmetry unless such an order lowers it. All this is at 0 K, for perfectly ordered crystals, without zero-point energy, spin–orbit coupling or a Hubbard U. VASP gives the energies, forces and stresses, and our own optimiser moves the atoms and the cell, with the stress corrected for the finite cutoff."}, "notes": ["Its times may leave out other runs that it had begun."], "structure": {"relaxed_in": null, "starting_structure": "a measured one from the Crystallography Open Database", "before_relaxation": {"space_group": "P2_1/c", "cell": {"a": 4.024, "b": 19.074, "c": 15.737, "beta": 91.89}, "sites": [["Pb", "4e", 0.0362, 0.1406, 0.1823], ["Pb", "4e", 0.0585, 0.2398, 0.4253], ["Fe", "2a", 0, 0, 0], ["Sb", "4e", 0.3814, 0.6591, 0.87], ["Sb", "4e", 0.3819, 0.5488, 0.1042], ["Sb", "4e", 0.4109, 0.0633, 0.8198], ["S", "4e", 0.0126, 0.6063, 0.5812], ["S", "4e", 0.031, 0.0038, 0.2859], ["S", "4e", 0.0452, 0.1021, 0.503], ["S", "4e", 0.077, 0.2036, 0.7243], ["S", "4e", 0.4301, 0.7309, 0.4479], ["S", "4e", 0.4492, 0.6591, 0.1826], ["S", "4e", 0.4767, 0.5437, 0.4042]]}}, "notes_on_the_results": {"notes": ["It was stopped before it finished."]}, "run_times": {"this_calculation": ["The learned potential PET-OMat, first guess at the structure, which DFT may not use (50 atoms): 16 s on 4 vCPUs (AMD EPYC).", "VASP, optB86b-vdW single point, 10 runs (50 atoms): from 6.2 min (8 k-points, light settings) to 94 min (36 k-points, spin-polarised) on 32 vCPUs, summing to 7.4 h.", "The learned potential PET-OMat, finite-difference Hessian to precondition DFT's relaxation, 6 runs (50 atoms): 12 to 17 s each on 4 vCPUs, summing to 91 s.", "VASP, optB86b-vdW relaxation, 4 runs (50 atoms): from 67 min (16 k-points, 3 steps) to 7.2 h (16 k-points, spin-polarised, 11 steps) on 32 vCPUs (AMD EPYC), summing to 15 h.", "VASP, optB86b-vdW relaxation, unfinished, 2 runs (50 atoms, 16 k-points, spin-polarised): 10 h each on 32 vCPUs (AMD EPYC).", "VASP, optB86b-vdW single point with band energies, unfinished (50 atoms, 16 k-points): 10 h on 32 vCPUs (Intel Xeon).", "Together these used 1678 vCPU-hours."]}}